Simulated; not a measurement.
{"formula": "Co21Ge2B6", "space_group": "Fm-3m", "property": "surface energy and work function", "of": {"face": "(1 1 1)", "termination": "3 Co, with 3 Co at 0.24 Å and 3 B at 0.61 Å beneath it as cut"}, "method": {"name": "r²SCAN on a slab", "program": "dft", "known_error": "In our r²SCAN tests on four faces of Fe and Ni, work functions were 0.25 to 1.0 eV too low, and Fe's mean surface energy matched measurement; other magnets' are untested."}, "notes": ["The slab was started in the crystal's magnetic order, and no other was tried at the face.", "The surface stress is rough: in our test on one face of a metal, it went from 0.8 to 1.9 N/m with the mesh and the thickness.", "The moments are sizes, for each element's outermost atoms, however deep those lie. Each is within a sphere whose radius is about 0.4 of its atom's shortest bond, so a change in that bond at the face changes the value by that alone.", "The cut breaks 45.0 Co–Co (2.36 to 2.57 Å), 12.9 Co–B (2.05 Å) and 12.9 Co–Ge (2.85 Å) bonds per nm², for the two new faces together.", "The slab is bare and stoichiometric. A learned potential (PET-OMat) chose its cut and starting positions, from which r²SCAN relaxed it. A reconstruction may have been missed, and no other thickness was tried.", "The remaining notes are on the crystal's structure and ground state.", "r²SCAN puts the magnetic metals Cr, Fe and Co too low in energy beside many of their compounds, so one that has been made can seem unstable, most of all where that element is among its competing phases.", "r²SCAN can give a metal moments that are too large, or that the real one lacks, and can choose the wrong order."], "values": {"surface_energy_J_per_m2": 2.29, "work_function_eV": 4.4, "tensile_surface_stress_averaged_over_directions_N_per_m": 1.5, "outer_atoms_move_out_from_slab_middle_A": {"Co": -0.04}, "moment_within_spheres_of_topmost_atoms_μB": {"Co": 1.41}, "their_moment_within_spheres_in_the_crystal_μB": {"Co": 0.76}}, "structure": {"cell": {"a": 10.384}, "sites": [["Co", "4a", 0, 0, 0], ["Co", "32f", 0.3802, 0.3802, 0.3802], ["Co", "48h", 0, 0.1698, 0.1698], ["Ge", "8c", 0.25, 0.25, 0.25], ["B", "24e", 0.2788, 0, 0]], "relaxed_in": "r²SCAN", "starting_structure": "a calculated one from the Materials Project", "slab": {"atoms": 58, "thickness_A": 12.0, "surface_cell": {"a": 7.34, "b": 7.34, "gamma": 120.0}}}, "ground_state": {"method": "r²SCAN", "program": "dft", "energy_above_hull_meV_per_atom": 27, "magnetic_order": "ferromagnetic"}, "notes_on_the_results": {"notes": ["Another cut of this face gives 2.17 J/m², as the mean of its two sides.", "Another cut of this face gives 2.28 J/m², as the mean of its two sides."]}, "run_times": {"this_property": ["The learned potential PET-OMat, first guess at the structure, which DFT may not use (29 atoms): 10 s on 4 vCPUs (AMD EPYC).", "The learned potential PET-OMat, screening and relaxations of candidate slabs, 3 runs (at most 96 atoms): from 45 s (1 face) to 64 s (3 faces) on 16 vCPUs, summing to 2.7 min.", "r²SCAN relaxation in a fixed cell, 2 runs (58 atoms, 25 k-points, spin-polarised, cell with vacuum, 6 steps): 1.9 min each on 16 vCPUs (AMD EPYC).", "r²SCAN relaxation in a fixed cell, 2 runs (spin-polarised, cell with vacuum): 7 s (58 atoms, 25 k-points, 5 steps) and 17 s (87 atoms, 20 k-points, 6 steps) on one H100 GPU.", "r²SCAN single point, 3 runs (spin-polarised): from 2.2 min (29 atoms, 864 k-points) to 5.7 min (87 atoms, 48 k-points, cell with vacuum) on 16 vCPUs (AMD EPYC), summing to 11 min.", "r²SCAN single point, 4 runs (spin-polarised): from 6 s (58 atoms, 64 k-points, cell with vacuum) to 10 s (29 atoms, 832 k-points) on one H100 GPU, summing to 32 s.", "r²SCAN relaxation in a fixed cell, 3 runs (58 atoms, 25 k-points, spin-polarised, cell with vacuum): from 38 s (6 steps) to 3.6 min (5 steps) on 16 vCPUs, summing to 5.6 min.", "r²SCAN single point, 3 runs (58 atoms, 64 k-points, spin-polarised, cell with vacuum): 71 s to 4.0 min each on 16 vCPUs, summing to 7.1 min.", "Together these used 8.0 vCPU-hours and 56 s of an H100.", "These runs were for 7 cuts of its faces together."]}}